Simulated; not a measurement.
{"formula": "Y6Sb3PSe2", "space_group": "C2/m", "property": "optical response and colour of a metal", "method": {"name": "r²SCAN+rVV10", "program": "dft", "known_error": "In our tests on 21 metals, its reflectance near 633 nm missed the measured one by 4 percentage points in the median, but by 19 to 28 in copper, TiN and AuAl₂, and in an earlier test by 38 in VN."}, "notes": ["The spectrum is that of independent particles, without local fields or spin–orbit coupling. The free electrons' damping isn't calculated, but taken as 0.1 eV. The transitions between bands are smeared by 0.1 eV, and their lifetimes, which would smooth peaks and dips, are left out.", "A reflectance is a flat surface's at normal incidence, and the colour is that of its mirror reflection in daylight. They and ε are means over polarisations. The film is free-standing and has that mean ε, and the sunlight is AM1.5G. The sphere is far smaller than the wavelength, and a value for a range is a mean over photon energy.", "The lowest plasmon is taken as the first energy at which ε₁ rises through zero with an ε₂ under 2, or under 5 if that zero is sharp. The strongest peak of energy loss can lie far higher."], "values": {"unscreened_plasma_energy_of_free_electrons_eV": 3.74, "least_unscreened_plasma_energy_over_polarisations_eV": 3.62, "polarisation_of_plasmon_and_onset": "none, as they are those of the mean ε", "lowest_plasmon_eV": 1.09, "interband_onset_eV": null, "width_of_clear_window_above_plasmon_eV": 0.0, "reflectance_percent": {"450 nm": 35, "550 nm": 31, "633 nm": 31, "650 nm": 31}, "permittivity_at_633_nm": {"ε1": 7.6, "ε2": 7.0}, "interband_ε2": {"0.5 eV": 7.6, "0.75 eV": 2.5, "1 eV": 1.8, "1.25 eV": 3.8, "1.5 eV": 4.7, "2 eV": 7.0, "3 eV": 10, "5 eV": 8.5}, "colour_CIELAB": {"L*": 63, "a*": 2, "b*": -5, "C*": 5}, "sunlight_absorbed_by_an_opaque_piece_percent": 63, "daylight_through_a_10_nm_film_percent": 47, "width_of_hyperbolic_range_eV": 0.0, "absorption_of_a_small_sphere_in_water_um2_per_um3": {"400 to 700 nm": 11, "700 to 1350 nm": 12}, "mean_interband_ε2_from_800_to_2500_nm": 3.4}, "structure": {"cell": {"a": 18.358, "b": 4.201, "c": 8.431, "beta": 103.29}, "sites": [["Y", "4i", 0.1578, 0, 0.584], ["Y", "4i", 0.1673, 0, 0.0792], ["Y", "4i", 0.4998, 0, 0.2688], ["Sb", "2a", 0, 0, 0], ["Sb", "4i", 0.33, 0, 0.6656], ["P", "2c", 0, 0, 0.5], ["Se", "4i", 0.3333, 0, 0.1653]], "relaxed_in": "r²SCAN+rVV10", "starting_structure": "a calculated one from the Alexandria database"}, "ground_state": {"method": "r²SCAN+rVV10", "program": "dft", "energy_above_hull_meV_per_atom": 35, "magnetic_order": "none"}, "notes_on_the_results": {"notes": ["The free electrons' plasma energy is 3.74 eV (3.9 along b, 3.7 at 41° from a and 3.6 at 28° from c). With the transitions between bands, the lowest plasmon lies at 1.09 eV, where the mean ε₁ rises through zero and ε₂, with the free electrons' part, is 3.3. With such a loss a zero counts only if its width is under a fifth of its energy, and this one's width is 0.21 eV, which depends on the assumed damping.", "Up to 8 eV, the mean ε₂ of the transitions between bands has a local peak of 10 at 3.0 eV. It is already over 1 at 0.3 eV, the lowest energy that is looked at, so no onset is given. It is over 1 at the plasmon, so no clear window, in which it would stay under 1, opens there.", "At 633 nm, depending on the polarisation, the reflectance runs from 30 to 32%, a contrast of 3 points by the unrounded values.", "Between 0.5 and 5 eV, a small sphere of it in water absorbs with its most prominent peak at 1.01 eV, where its cross-section for each volume is 33 μm² per μm³ and ε is −3.5 + 2.9i for the polarisation that absorbs most. By 5 eV that cross-section has risen further, to 42. The sphere's plasmon needs ε₁ near −3.5 and a small ε₂.", "From 6.11 eV to 6.39 eV, ε₁ is negative for one polarisation and positive for another, and that is the widest of several such stretches. But to count as hyperbolic it has to be larger in size than ε₂ in both, and no such range is 0.05 eV wide. Within that stretch it comes nearest at 6.24 eV, where ε is −1.0 + 7.4i along b and 0.13 + 6.7i at 15° from c."]}, "run_times": {"this_property": ["r²SCAN+rVV10 single point with independent-particle optics (12 atoms, 200 k-points, 100-point k-mesh for the optics, 192 bands, k·p interpolation between the k-points): 70 s on 16 vCPUs (AMD EPYC)."]}}